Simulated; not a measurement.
{"material": "Ta₂AlC on 4H-SiC(0001)", "family": "contacts to silicon carbide", "design": {"semiconductor": "4H-SiC", "face": "(0001)", "contact": "Ta2AlC"}, "name": "Ta₂AlC on 4H-SiC(0001)", "semiconductor": "4H-SiC", "semiconductor_face": "(0001)", "contact": "Ta2AlC", "contact_structure": "MAX phase", "contact_space_group": "P6_3/mmc", "spin": "none, so any magnetic order is left out", "terminating_element": null, "segregated_element": null, "method": "Periodic cells of alternating semiconductor and contact, each with two interfaces and its own orientation of the contact, which takes the strain. The learned potential PET-MAD chose each cell's endings and arrangement. Our DFT code then relaxed all but the semiconductor's middle in r²SCAN (PAW, 480 eV). A barrier joins r²SCAN's Fermi level to the bulk's HSE06 band edges through the electrostatic potential in that middle, with spin–orbit coupling in the valence edge. It is the named face's, and the interface energy is the mean of that face's and the opposite one's. The interface energy is against the bulk semiconductor and the strained contact, whose strain energy is the learned potential's, at the chemical potentials given, and against the pure element for any added atoms. A relaxation has settled once its forces are under 0.12 eV/Å and the next step promises under 0.03 eV, or once they are under 0.35 eV/Å and two steps have gained under 0.03 eV.", "check_against_measurements": {"summary": "This method failed its comparison with measurements on such contacts. Against 8 published barriers of cleanly laid or reacted contacts on bare 6H-SiC, it was 0.39 eV off (root mean square), and 0.18 eV too high on average. Seven more, on oxygen-covered 3C-SiC, were 0.71 eV too low. Over all 15, the difference between two contacts was 0.51 eV off, which is worse than the 0.41 eV of predicting none, and had the right sign in only 12 of 23 pairs that differ by 0.2 eV or more. Most compounds, and interface energies, are unchecked. The calculated gaps are 0.11 to 0.14 eV under the measured ones in Hara's thesis (Kyoto University). So these values are this method's, and aren't known to be a real contact's.", "properties": {}}, "notes": ["with one cell, the barrier is that of the arrangement found, and another search could give a different one", "on this polar face the barrier is rough, as the potential's slope in the semiconductor's middle is followed in a straight line to the face", "every interface is clean and at 0 K; the search lets the outer 3 to 4 Å of each crystal mix, which for a reactive metal can take up most or all of the contact, as that may be only 11 Å thick", "the search is short and can miss the lowest arrangement, and the barriers have no image lowering or band bending", "the k-mesh is shifted to leave out the zone's centre, so states at a band's very edge aren't sampled; a negative barrier means that the Fermi level lies in the band, and its size is rough", "VASP supplied the band edges' small steps from the k-mesh to the true extrema, and the spin–orbit shift", "the search could add or remove outer atoms, so the element that meets the contact needn't be the one that usually ends this face"], "electron_barrier_eV": 0.28, "hole_barrier_eV": 2.86, "hse06_band_gap_eV": 3.14, "interface_energy_J_per_m2": 0.62, "values_are": "means over the cells", "cells_without_a_result": 0, "barrier_standard_error_eV": 0.27, "barrier_standard_error_is": "from the 0.27 eV by which such a contact's cells usually scatter", "chemical_potentials_against_the_elements_eV": {"Si": -0.36, "C": -0.36, "Ta": -0.53, "Al": -1.07}, "cells": [{"contact_face": "(0001)", "contact_strains_percent": [-0.0, -0.0], "area_angstrom2": 24.6, "formula": "C36Al9Si27Ta24", "electron_barrier_eV": 0.28, "hole_barrier_eV": 2.86, "interface_energy_J_per_m2": 0.62, "rough_electron_barrier_at_the_opposite_face_eV": 0.2, "k_mesh": [6, 6, 1], "largest_force_eV_per_angstrom": 0.103, "relaxation_settled": true, "thickest_mixed_layer_angstrom": 0.0, "contact_atoms": 45, "contact_atoms_over_3.6_angstrom_from_the_semiconductors": 39, "structure_from_the_learned_potential": {"lattice_angstrom": [[0.0, 5.327, 0.0], [-4.614, -2.664, 0.0], [1.534, 2.659, 47.627]], "species": ["Ta", "Ta", "Ta", "C", "C", "C", "Ta", "Ta", "Ta", "Si", "Si", "Si", "C", "C", "C", "Si", "Si", "Si", "C", "C", "C", "Si", "Si", "Si", "C", "C", "C", "Si", "Si", "Si", "C", "C", "C", "Si", "Si", "Si", "C", "C", "C", "Si", "Si", "Si", "C", "C", "C", "Si", "Si", "Si", "C", "C", "C", "Si", "Si", "Si", "C", "C", "C", "Si", "Si", "Si", "Ta", "Ta", "Ta", "C", "C", "C", "Ta", "Ta", "Ta", "Al", "Al", "Al", "Ta", "Ta", "Ta", "C", "C", "C", "Ta", "Ta", "Ta", "Al", "Al", "Al", "Ta", "Ta", "Ta", "C", "C", "C", "Ta", "Ta", "Ta", "Al", "Al", "Al"], "cartesian_positions_angstrom": [[-4.615, -0.887, -14.205], [-1.54, 4.441, -14.205], [-3.077, 1.777, -14.205], [-1.536, 0.887, -12.946], [-3.074, 3.551, -12.946], [-4.612, 0.887, -12.945], [-4.612, -2.664, -11.68], [-3.074, -0.0, -11.68], [-1.536, 2.663, -11.68], [-3.076, 1.776, -9.738], [-4.613, -0.887, -9.738], [-1.537, 4.44, -9.738], [-3.076, 1.773, -7.872], [-4.612, -0.89, -7.872], [-1.537, 4.438, -7.872], [-1.537, 0.886, -7.237], [-4.613, 0.886, -7.237], [-3.074, 3.549, -7.237], [-1.538, 0.888, -5.355], [-3.075, -1.777, -5.355], [-4.614, 0.887, -5.355], [-4.613, -0.889, -4.716], [-1.538, 4.439, -4.716], [-3.076, 1.775, -4.716], [-4.614, -0.888, -2.836], [-1.538, 4.44, -2.836], [-3.076, 1.776, -2.836], [-3.076, 0.0, -2.205], [0.0, 0.0, -2.205], [-1.538, 2.664, -2.205], [-3.076, 0.0, -0.312], [0.0, 0.0, -0.312], [-1.538, 2.664, -0.312], [-4.614, -0.888, 0.312], [-1.538, 4.44, 0.312], [-3.076, 1.776, 0.312], [-4.614, -0.888, 2.199], [-1.538, 4.44, 2.199], [-3.076, 1.776, 2.199], [-1.538, 0.888, 2.83], [-3.076, -1.776, 2.83], [-4.614, 0.888, 2.83], [-1.538, 0.89, 4.735], [-3.075, -1.774, 4.735], [-4.614, 0.89, 4.735], [-4.614, -0.886, 5.342], [-1.538, 4.441, 5.343], [-3.076, 1.777, 5.342], [-1.537, 4.441, 7.252], [-4.612, -0.885, 7.251], [-3.075, 1.779, 7.251], [-3.074, 0.003, 7.86], [-4.613, 2.667, 7.859], [-1.537, 2.665, 7.86], [-4.615, 2.665, 9.776], [-3.077, 0.001, 9.776], [-1.54, 2.665, 9.776], [-1.539, 4.441, 10.38], [-3.077, 1.777, 10.379], [-4.615, -0.886, 10.379], [-3.08, 0.004, 12.435], [-0.004, 5.332, 12.435], [-1.542, 2.668, 12.435], [-4.616, 0.891, 13.704], [-1.54, 0.891, 13.704], [-3.078, 3.555, 13.704], [-0.003, 1.781, 14.953], [-3.079, 1.781, 14.953], [-1.541, 4.445, 14.953], [-3.085, 0.002, 17.186], [-0.009, 5.329, 17.186], [-1.547, 2.666, 17.186], [-0.006, 1.779, 19.423], [-1.544, 4.442, 19.423], [-3.081, 1.779, 19.423], [-0.003, 3.553, 20.677], [-1.541, 0.889, 20.677], [-3.079, 3.553, 20.677], [-3.08, 0.001, 21.934], [-0.004, 5.329, 21.934], [-1.542, 2.665, 21.934], [-0.008, 1.773, 24.178], [-1.546, 4.437, 24.178], [-3.084, 1.773, 24.178], [-3.08, -0.002, 26.417], [-0.005, 5.325, 26.417], [-1.543, 2.661, 26.417], [-0.003, 3.548, 27.669], [-1.541, 0.884, 27.669], [-3.079, 3.548, 27.669], [-0.003, 1.772, 28.926], [-1.541, 4.436, 28.926], [-3.079, 1.772, 28.926], [-3.085, -0.006, 31.172], [-0.01, 5.322, 31.172], [-1.547, 2.658, 31.172]]}, "structure_relaxed_in_r2scan": {"lattice_angstrom": [[0.0, 5.327, 0.0], [-4.614, -2.664, 0.0], [1.534, 2.662, 47.527]], "species": ["Ta", "Ta", "Ta", "C", "C", "C", "Ta", "Ta", "Ta", "Si", "Si", "Si", "C", "C", "C", "Si", "Si", "Si", "C", "C", "C", "Si", "Si", "Si", "C", "C", "C", "Si", "Si", "Si", "C", "C", "C", "Si", "Si", "Si", "C", "C", "C", "Si", "Si", "Si", "C", "C", "C", "Si", "Si", "Si", "C", "C", "C", "Si", "Si", "Si", "C", "C", "C", "Si", "Si", "Si", "Ta", "Ta", "Ta", "C", "C", "C", "Ta", "Ta", "Ta", "Al", "Al", "Al", "Ta", "Ta", "Ta", "C", "C", "C", "Ta", "Ta", "Ta", "Al", "Al", "Al", "Ta", "Ta", "Ta", "C", "C", "C", "Ta", "Ta", "Ta", "Al", "Al", "Al"], "cartesian_positions_angstrom": [[-4.617, -0.886, -14.156], [-1.541, 4.441, -14.156], [-3.079, 1.778, -14.156], [-1.543, 0.891, -12.91], [-3.081, 3.554, -12.91], [-4.619, 0.891, -12.91], [-4.623, -2.658, -11.642], [-3.085, 0.005, -11.642], [-1.548, 2.669, -11.642], [-3.074, 1.774, -9.747], [-4.612, -0.889, -9.747], [-1.536, 4.438, -9.747], [-3.077, 1.776, -7.868], [-4.615, -0.888, -7.868], [-1.539, 4.44, -7.868], [-1.539, 0.888, -7.243], [-4.614, 0.888, -7.243], [-3.076, 3.552, -7.243], [-1.538, 0.888, -5.351], [-3.076, -1.775, -5.351], [-4.614, 0.888, -5.351], [-4.614, -0.887, -4.723], [-1.538, 4.44, -4.723], [-3.076, 1.776, -4.723], [-4.614, -0.888, -2.836], [-1.538, 4.44, -2.836], [-3.076, 1.776, -2.836], [-3.076, 0.0, -2.205], [0.0, 0.0, -2.205], [-1.538, 2.664, -2.205], [-3.076, 0.0, -0.312], [0.0, 0.0, -0.312], [-1.538, 2.664, -0.312], [-4.614, -0.888, 0.312], [-1.538, 4.44, 0.312], [-3.076, 1.776, 0.312], [-4.614, -0.888, 2.199], [-1.538, 4.44, 2.199], [-3.076, 1.776, 2.199], [-1.538, 0.888, 2.83], [-3.076, -1.776, 2.83], [-4.614, 0.888, 2.83], [-1.538, 0.886, 4.725], [-3.075, -1.777, 4.725], [-4.613, 0.887, 4.725], [-4.614, -0.889, 5.348], [-1.537, 4.438, 5.348], [-3.075, 1.775, 5.348], [-1.537, 4.439, 7.24], [-4.613, -0.889, 7.239], [-3.075, 1.775, 7.239], [-3.076, -0.001, 7.865], [-4.613, 2.663, 7.865], [-1.537, 2.663, 7.865], [-4.613, 2.663, 9.753], [-3.075, -0.001, 9.754], [-1.537, 2.663, 9.753], [-1.538, 4.439, 10.403], [-3.075, 1.775, 10.403], [-4.614, -0.889, 10.403], [-3.076, -0.001, 12.496], [0.0, 5.327, 12.496], [-1.538, 2.663, 12.496], [-4.616, 0.888, 13.755], [-1.54, 0.888, 13.755], [-3.078, 3.552, 13.755], [-0.006, 1.778, 14.994], [-3.081, 1.778, 14.994], [-1.544, 4.442, 14.994], [-3.08, 0.001, 17.22], [-0.004, 5.328, 17.22], [-1.542, 2.664, 17.22], [-0.012, 1.781, 19.444], [-1.55, 4.444, 19.444], [-3.088, 1.781, 19.444], [-0.005, 3.552, 20.7], [-1.543, 0.888, 20.7], [-3.08, 3.552, 20.7], [-3.073, -0.004, 21.956], [0.003, 5.323, 21.956], [-1.535, 2.66, 21.956], [-0.006, 1.776, 24.179], [-1.544, 4.44, 24.179], [-3.082, 1.776, 24.179], [-3.074, -0.005, 26.397], [0.002, 5.323, 26.397], [-1.536, 2.659, 26.397], [-0.006, 3.551, 27.652], [-1.544, 0.888, 27.652], [-3.082, 3.551, 27.652], [-0.012, 1.779, 28.912], [-1.55, 4.443, 28.912], [-3.088, 1.779, 28.912], [-3.082, -0.0, 31.135], [-0.006, 5.327, 31.135], [-1.544, 2.664, 31.135]]}}], "notes_on_the_results": {"notes": ["the chemical potentials given are in the middle of the range that the two crystals allow; the search could add or remove atoms at those, as if from a reservoir, and the interface energy includes what that gained; had the two crystals been their only source, with pure elements left over, the same cells would give about 2.0 J/m², or less if those elements reacted in turn"]}, "run_times": ["structure search with the learned potential PET-MAD, 2 runs (96 to 209 atoms): 706 to 1,574 s each on 16 vCPUs (AMD EPYC).", "r²SCAN relaxation in our DFT code (96 atoms): 224 s on 16 vCPUs (Intel Xeon).", "r²SCAN single point in our DFT code (96 atoms): 420 s on 16 vCPUs (Intel Xeon)."]}